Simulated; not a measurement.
{"formula": "Eu3YV4O16", "space_group": "C222", "property": "band gap", "method": {"name": "HSE06, without phonons or spin–orbit coupling", "program": "dft", "known_error": "We have no test on trivalent europium, whose empty 4f level may set the gap, and in our tests on three chalcogenides of divalent europium, whose gaps start from 4f levels, HSE06 was 1 to 1.5 eV narrower than the measured gap."}, "notes": ["Whether the gap is direct is left open, since the calculated cell is nearly 2 copies of a smaller one, whose bands it folds together.", "HSE06 with spin–orbit coupling isn't set up here for magnets.", "Spin–orbit coupling, which is left out, splits a partly filled f shell, and may change this gap markedly.", "The remaining notes are on the crystal's structure and ground state.", "r²SCAN puts Eu's filled 4f levels too high, which narrows the gap of a compound of divalent Eu or closes it, and its volume can be 5% too small. It also binds trivalent Eu too weakly, by about 0.6 eV for each Eu atom beyond its usual error, in our test against measurement.", "r²SCAN can choose the wrong magnetic order, or give one to a crystal that really has none."], "caution": "The crystal's structure or ground state is in some doubt; see the notes after the results.", "structure": {"cell": {"a": 6.341, "b": 10.188, "c": 10.226}, "sites": [["Eu", "2a", 0, 0, 0], ["Eu", "4k", 0.25, 0.25, 0.2515], ["Y", "2c", 0.5, 0, 0.5], ["V", "2b", 0, 0.5, 0], ["V", "2d", 0, 0, 0.5], ["V", "4k", 0.25, 0.25, 0.7467], ["O", "8l", 0.0801, 0.3431, 0.6561], ["O", "8l", 0.0783, 0.1591, 0.8381], ["O", "8l", 0.1718, 0.4091, 0.0911], ["O", "8l", 0.1741, 0.0906, 0.4101]], "relaxed_in": "r²SCAN", "starting_structure": "a guess, made by putting other elements into another crystal's structure, and relaxing or resizing it with learned potentials"}, "values": {"band_gap_eV": 3.46, "gap_type": null, "least_direct_gap_eV": null, "band_gap_with_spin_orbit_eV": null}, "ground_state": {"method": "r²SCAN", "program": "dft", "energy_above_hull_meV_per_atom": 1, "band_gap_eV": 0.6, "magnetic_order": "ferromagnetic", "kind_of_order_is_decided_in_this_method": false}, "notes_on_the_results": {"notes": ["The remaining notes are on the crystal's structure and ground state.", "Its Eu has a moment of about 6 μB, which marks it as trivalent, or nearly so. The real trivalent ion has no moment in its ground state, since its orbital moment, which is left out here, cancels its spin. r²SCAN also puts its one empty majority-spin 4f level at or just above the Fermi level, which closes any real gap or makes it far too narrow.", "The magnetic order is undecided, since the lowest states are too close to rank with confidence."]}, "run_times": {"this_property": ["HSE06 single point with band energies (24 atoms, 24 k-points, bands at 5 k-points, spin-polarised): 74 s on 16 vCPUs (Intel Xeon)."]}}